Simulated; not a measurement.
{"series": "A molecule breaks one of a surface atom's bonds (the etchant: FNO; the proton's relay: none; the surface: α-quartz SiO₂(0001) with 9.7 F per nm²; the site: 1; the atom's end groups at first: F₂; the kind of bond: one to the solid; the earlier steps' gas: HF)", "what_changes": "the number of earlier steps on that atom", "about": "These values are gathered from the members' own records, and the series may have further members that aren't given here. A pair of members is compared in the methods that have both. The methods disagree on it if two put it in opposite orders, each by more than any stated margin, and it's otherwise too close to tell if one is within that margin. Signs are counted likewise. A percentage is null where the mean size is within the margin. Agreement between methods doesn't show that they're right.", "quantities": [{"quantity": "the barrier from the lowest earlier minimum on the surface to the saddle, in eV", "methods_and_checks": ["Plane-wave PAW DFT on slabs in VASP 6.6.1, with no zero-point terms. A learned potential proposed the structures, r²SCAN+rVV10 converged them, and any other method is a single point on those. Where 17 saddles from the same search were set against experiments, mostly for small molecules on silicon and metals, r²SCAN+rVV10's energy from the gas was off by 0.38 eV on average (70% of their mean size), and too low in 16. Against seven measured activation energies of eliminations from silanes, halodisilanes and germanes in the gas, r²SCAN+rVV10 with zero-point terms was off by 0.18 eV on average (8%), and missed our mark on the changes between like reactions (0.28 eV off, or about 100% of their mean size). On those molecules ωB97M-V (7%) and CCSD(T) (5%) met our marks. The highest step of one atom's removal didn't predict the measured activation energies of eight whole etches of Si and SiO₂, and missed our mark. Three of those, all by halogens or their atoms, had a stage for which no path to a stable product was found, and the other five were off by 0.8 eV on average (about 80%). These checks, and any counts of repeated searches, are from calculations in our DFT code, another code. The quickest 26 of 28 steps that were searched afresh in both codes had the same sort of outcome, though in one a search found only a part of the path. Their r²SCAN+rVV10 barriers and other energies differed by a mean 0.018 eV (under 2%), and by at most 0.05 eV but for two reaction energies (0.13 and 0.28 eV), whose searches probably found different products. The other 2 weren't compared. RPBE has no dispersion term, so can put a state that dispersion binds, as it does a large adsorbed molecule, far too high. The methods' agreement is therefore also counted without it. A value “on a cluster” is a hybrid's on the slab, corrected to the named method on a cluster that is cut from it, and so isn't independent of that hybrid's."], "members": [{"member": "0, (*O)₂SiF₂, bond to *O (a back bond)", "note": "Its own record lists a doubt.", "r²SCAN+rVV10": 0.64, "CCSD(T) on a cluster": 0.86, "HSE06-D3(BJ)": 0.85, "rev-vdW-DF2": 0.7, "RPBE": 1.19, "ωB97M-V on a cluster": 0.82}, {"member": "1, (*O)SiF₃, bond to *O (a back bond)", "note": "Its own record lists a doubt.", "r²SCAN+rVV10": 0.97, "CCSD(T) on a cluster": 1.09, "HSE06-D3(BJ)": 1.22, "rev-vdW-DF2": 1.1, "RPBE": 1.76, "ωB97M-V on a cluster": 1.09}], "agreement": {"margin": 0.03, "all methods but CCSD(T) on a cluster and RPBE and ωB97M-V on a cluster": {"on_each_member's_sign": {"agree": 2, "disagree": 0}, "on_each_pair's_order": {"agree": 1, "disagree": 0}}, "all methods": {"on_each_member's_sign": {"agree": 2, "disagree": 0}, "on_each_pair's_order": {"agree": 1, "disagree": 0}}, "HSE06-D3(BJ) against r²SCAN+rVV10": {"on_each_member's_sign": {"agree": 2, "disagree": 0}, "on_each_pair's_order": {"agree": 1, "disagree": 0}, "mean_difference": 0.23, "mean_absolute_difference_as_percent_of_the_mean_size": 28.6, "mean_absolute_difference_in_changes_between_members_as_percent_of_their_mean_size": 12.1}, "rev-vdW-DF2 against r²SCAN+rVV10": {"on_each_member's_sign": {"agree": 2, "disagree": 0}, "on_each_pair's_order": {"agree": 1, "disagree": 0}, "mean_difference": 0.095, "mean_absolute_difference_as_percent_of_the_mean_size": 11.8, "mean_absolute_difference_in_changes_between_members_as_percent_of_their_mean_size": 21.2}, "CCSD(T) on a cluster against r²SCAN+rVV10": {"on_each_member's_sign": {"agree": 2, "disagree": 0}, "on_each_pair's_order": {"agree": 1, "disagree": 0}, "mean_difference": 0.17, "mean_absolute_difference_as_percent_of_the_mean_size": 21.1, "mean_absolute_difference_in_changes_between_members_as_percent_of_their_mean_size": 30.3}, "RPBE against r²SCAN+rVV10": {"on_each_member's_sign": {"agree": 2, "disagree": 0}, "on_each_pair's_order": {"agree": 1, "disagree": 0}, "mean_difference": 0.67, "mean_absolute_difference_as_percent_of_the_mean_size": 83.2, "mean_absolute_difference_in_changes_between_members_as_percent_of_their_mean_size": 72.7}, "ωB97M-V on a cluster against r²SCAN+rVV10": {"on_each_member's_sign": {"agree": 2, "disagree": 0}, "on_each_pair's_order": {"agree": 1, "disagree": 0}, "mean_difference": 0.15, "mean_absolute_difference_as_percent_of_the_mean_size": 18.6, "mean_absolute_difference_in_changes_between_members_as_percent_of_their_mean_size": 18.2}}}, {"quantity": "the largest rise on the whole way from the reactants to the products, any desorption included, in eV", "methods_and_checks": ["Plane-wave PAW DFT on slabs in VASP 6.6.1, with no zero-point terms. A learned potential proposed the structures, r²SCAN+rVV10 converged them, and any other method is a single point on those. Where 17 saddles from the same search were set against experiments, mostly for small molecules on silicon and metals, r²SCAN+rVV10's energy from the gas was off by 0.38 eV on average (70% of their mean size), and too low in 16. Against seven measured activation energies of eliminations from silanes, halodisilanes and germanes in the gas, r²SCAN+rVV10 with zero-point terms was off by 0.18 eV on average (8%), and missed our mark on the changes between like reactions (0.28 eV off, or about 100% of their mean size). On those molecules ωB97M-V (7%) and CCSD(T) (5%) met our marks. The highest step of one atom's removal didn't predict the measured activation energies of eight whole etches of Si and SiO₂, and missed our mark. Three of those, all by halogens or their atoms, had a stage for which no path to a stable product was found, and the other five were off by 0.8 eV on average (about 80%). These checks, and any counts of repeated searches, are from calculations in our DFT code, another code. The quickest 26 of 28 steps that were searched afresh in both codes had the same sort of outcome, though in one a search found only a part of the path. Their r²SCAN+rVV10 barriers and other energies differed by a mean 0.018 eV (under 2%), and by at most 0.05 eV but for two reaction energies (0.13 and 0.28 eV), whose searches probably found different products. The other 2 weren't compared. RPBE has no dispersion term, so can put a state that dispersion binds, as it does a large adsorbed molecule, far too high. The methods' agreement is therefore also counted without it. A value “on a cluster” is a hybrid's on the slab, corrected to the named method on a cluster that is cut from it, and so isn't independent of that hybrid's."], "members": [{"member": "0, (*O)₂SiF₂, bond to *O (a back bond)", "note": "Its own record lists a doubt.", "r²SCAN+rVV10": 0.64, "CCSD(T) on a cluster": 0.86, "HSE06-D3(BJ)": 0.85, "rev-vdW-DF2": 0.7, "RPBE": 1.34, "ωB97M-V on a cluster": 0.82}, {"member": "1, (*O)SiF₃, bond to *O (a back bond)", "note": "Its own record lists a doubt.", "r²SCAN+rVV10": 0.97, "CCSD(T) on a cluster": 1.09, "HSE06-D3(BJ)": 1.22, "rev-vdW-DF2": 1.1, "RPBE": 1.85, "ωB97M-V on a cluster": 1.09}], "agreement": {"margin": 0.03, "all methods but CCSD(T) on a cluster and RPBE and ωB97M-V on a cluster": {"on_each_member's_sign": {"agree": 2, "disagree": 0}, "on_each_pair's_order": {"agree": 1, "disagree": 0}}, "all methods": {"on_each_member's_sign": {"agree": 2, "disagree": 0}, "on_each_pair's_order": {"agree": 1, "disagree": 0}}, "HSE06-D3(BJ) against r²SCAN+rVV10": {"on_each_member's_sign": {"agree": 2, "disagree": 0}, "on_each_pair's_order": {"agree": 1, "disagree": 0}, "mean_difference": 0.23, "mean_absolute_difference_as_percent_of_the_mean_size": 28.6, "mean_absolute_difference_in_changes_between_members_as_percent_of_their_mean_size": 12.1}, "rev-vdW-DF2 against r²SCAN+rVV10": {"on_each_member's_sign": {"agree": 2, "disagree": 0}, "on_each_pair's_order": {"agree": 1, "disagree": 0}, "mean_difference": 0.095, "mean_absolute_difference_as_percent_of_the_mean_size": 11.8, "mean_absolute_difference_in_changes_between_members_as_percent_of_their_mean_size": 21.2}, "CCSD(T) on a cluster against r²SCAN+rVV10": {"on_each_member's_sign": {"agree": 2, "disagree": 0}, "on_each_pair's_order": {"agree": 1, "disagree": 0}, "mean_difference": 0.17, "mean_absolute_difference_as_percent_of_the_mean_size": 21.1, "mean_absolute_difference_in_changes_between_members_as_percent_of_their_mean_size": 30.3}, "RPBE against r²SCAN+rVV10": {"on_each_member's_sign": {"agree": 2, "disagree": 0}, "on_each_pair's_order": {"agree": 1, "disagree": 0}, "mean_difference": 0.79, "mean_absolute_difference_as_percent_of_the_mean_size": 98.1, "mean_absolute_difference_in_changes_between_members_as_percent_of_their_mean_size": 54.5}, "ωB97M-V on a cluster against r²SCAN+rVV10": {"on_each_member's_sign": {"agree": 2, "disagree": 0}, "on_each_pair's_order": {"agree": 1, "disagree": 0}, "mean_difference": 0.15, "mean_absolute_difference_as_percent_of_the_mean_size": 18.6, "mean_absolute_difference_in_changes_between_members_as_percent_of_their_mean_size": 18.2}}}, {"quantity": "the saddle's energy from the gas, in eV", "methods_and_checks": ["Plane-wave PAW DFT on slabs in VASP 6.6.1, with no zero-point terms. A learned potential proposed the structures, r²SCAN+rVV10 converged them, and any other method is a single point on those. Where 17 saddles from the same search were set against experiments, mostly for small molecules on silicon and metals, r²SCAN+rVV10's energy from the gas was off by 0.38 eV on average (70% of their mean size), and too low in 16. Against seven measured activation energies of eliminations from silanes, halodisilanes and germanes in the gas, r²SCAN+rVV10 with zero-point terms was off by 0.18 eV on average (8%), and missed our mark on the changes between like reactions (0.28 eV off, or about 100% of their mean size). On those molecules ωB97M-V (7%) and CCSD(T) (5%) met our marks. The highest step of one atom's removal didn't predict the measured activation energies of eight whole etches of Si and SiO₂, and missed our mark. Three of those, all by halogens or their atoms, had a stage for which no path to a stable product was found, and the other five were off by 0.8 eV on average (about 80%). These checks, and any counts of repeated searches, are from calculations in our DFT code, another code. The quickest 26 of 28 steps that were searched afresh in both codes had the same sort of outcome, though in one a search found only a part of the path. Their r²SCAN+rVV10 barriers and other energies differed by a mean 0.018 eV (under 2%), and by at most 0.05 eV but for two reaction energies (0.13 and 0.28 eV), whose searches probably found different products. The other 2 weren't compared. RPBE has no dispersion term, so can put a state that dispersion binds, as it does a large adsorbed molecule, far too high. The methods' agreement is therefore also counted without it. A value “on a cluster” is a hybrid's on the slab, corrected to the named method on a cluster that is cut from it, and so isn't independent of that hybrid's."], "members": [{"member": "0, (*O)₂SiF₂, bond to *O (a back bond)", "note": "Its own record lists a doubt.", "r²SCAN+rVV10": 0.39, "CCSD(T) on a cluster": 0.71, "HSE06-D3(BJ)": 0.73, "rev-vdW-DF2": 0.55, "RPBE": 1.34, "ωB97M-V on a cluster": 0.67}, {"member": "1, (*O)SiF₃, bond to *O (a back bond)", "note": "Its own record lists a doubt.", "r²SCAN+rVV10": 0.7, "CCSD(T) on a cluster": 0.94, "HSE06-D3(BJ)": 1.07, "rev-vdW-DF2": 0.91, "RPBE": 1.85, "ωB97M-V on a cluster": 0.95}], "agreement": {"margin": 0.03, "all methods but CCSD(T) on a cluster and RPBE and ωB97M-V on a cluster": {"on_each_member's_sign": {"agree": 2, "disagree": 0}, "on_each_pair's_order": {"agree": 1, "disagree": 0}}, "all methods": {"on_each_member's_sign": {"agree": 2, "disagree": 0}, "on_each_pair's_order": {"agree": 1, "disagree": 0}}, "HSE06-D3(BJ) against r²SCAN+rVV10": {"on_each_member's_sign": {"agree": 2, "disagree": 0}, "on_each_pair's_order": {"agree": 1, "disagree": 0}, "mean_difference": 0.355, "mean_absolute_difference_as_percent_of_the_mean_size": 65.1, "mean_absolute_difference_in_changes_between_members_as_percent_of_their_mean_size": 9.7}, "rev-vdW-DF2 against r²SCAN+rVV10": {"on_each_member's_sign": {"agree": 2, "disagree": 0}, "on_each_pair's_order": {"agree": 1, "disagree": 0}, "mean_difference": 0.185, "mean_absolute_difference_as_percent_of_the_mean_size": 33.9, "mean_absolute_difference_in_changes_between_members_as_percent_of_their_mean_size": 16.1}, "CCSD(T) on a cluster against r²SCAN+rVV10": {"on_each_member's_sign": {"agree": 2, "disagree": 0}, "on_each_pair's_order": {"agree": 1, "disagree": 0}, "mean_difference": 0.28, "mean_absolute_difference_as_percent_of_the_mean_size": 51.4, "mean_absolute_difference_in_changes_between_members_as_percent_of_their_mean_size": 25.8}, "RPBE against r²SCAN+rVV10": {"on_each_member's_sign": {"agree": 2, "disagree": 0}, "on_each_pair's_order": {"agree": 1, "disagree": 0}, "mean_difference": 1.05, "mean_absolute_difference_as_percent_of_the_mean_size": 192.7, "mean_absolute_difference_in_changes_between_members_as_percent_of_their_mean_size": 64.5}, "ωB97M-V on a cluster against r²SCAN+rVV10": {"on_each_member's_sign": {"agree": 2, "disagree": 0}, "on_each_pair's_order": {"agree": 1, "disagree": 0}, "mean_difference": 0.265, "mean_absolute_difference_as_percent_of_the_mean_size": 48.6, "mean_absolute_difference_in_changes_between_members_as_percent_of_their_mean_size": 9.7}}}, {"quantity": "the adsorption energy, in eV", "methods_and_checks": ["Plane-wave PAW DFT on slabs in VASP 6.6.1, with no zero-point terms. A learned potential proposed the structures, r²SCAN+rVV10 converged them, and any other method is a single point on those. Where 17 saddles from the same search were set against experiments, mostly for small molecules on silicon and metals, r²SCAN+rVV10's energy from the gas was off by 0.38 eV on average (70% of their mean size), and too low in 16. Against seven measured activation energies of eliminations from silanes, halodisilanes and germanes in the gas, r²SCAN+rVV10 with zero-point terms was off by 0.18 eV on average (8%), and missed our mark on the changes between like reactions (0.28 eV off, or about 100% of their mean size). On those molecules ωB97M-V (7%) and CCSD(T) (5%) met our marks. The highest step of one atom's removal didn't predict the measured activation energies of eight whole etches of Si and SiO₂, and missed our mark. Three of those, all by halogens or their atoms, had a stage for which no path to a stable product was found, and the other five were off by 0.8 eV on average (about 80%). These checks, and any counts of repeated searches, are from calculations in our DFT code, another code. The quickest 26 of 28 steps that were searched afresh in both codes had the same sort of outcome, though in one a search found only a part of the path. Their r²SCAN+rVV10 barriers and other energies differed by a mean 0.018 eV (under 2%), and by at most 0.05 eV but for two reaction energies (0.13 and 0.28 eV), whose searches probably found different products. The other 2 weren't compared. RPBE has no dispersion term, so can put a state that dispersion binds, as it does a large adsorbed molecule, far too high. The methods' agreement is therefore also counted without it. A value “on a cluster” is a hybrid's on the slab, corrected to the named method on a cluster that is cut from it, and so isn't independent of that hybrid's."], "members": [{"member": "0, (*O)₂SiF₂, bond to *O (a back bond)", "note": "Its own record lists a doubt.", "r²SCAN+rVV10": -0.24, "CCSD(T) on a cluster": -0.15, "HSE06-D3(BJ)": -0.12, "rev-vdW-DF2": -0.16, "RPBE": 0.15, "ωB97M-V on a cluster": -0.15}, {"member": "1, (*O)SiF₃, bond to *O (a back bond)", "note": "Its own record lists a doubt.", "r²SCAN+rVV10": -0.27, "CCSD(T) on a cluster": -0.15, "HSE06-D3(BJ)": -0.15, "rev-vdW-DF2": -0.19, "RPBE": 0.09, "ωB97M-V on a cluster": -0.14}], "agreement": {"margin": 0.03, "all methods but CCSD(T) on a cluster and RPBE and ωB97M-V on a cluster": {"on_each_member's_sign": {"agree": 2, "disagree": 0}, "on_each_pair's_order": {"agree": 0, "disagree": 0, "too_close_to_tell": 1}}, "all methods": {"on_each_member's_sign": {"agree": 0, "disagree": 2}, "on_each_pair's_order": {"agree": 0, "disagree": 0, "too_close_to_tell": 1}}, "HSE06-D3(BJ) against r²SCAN+rVV10": {"on_each_member's_sign": {"agree": 2, "disagree": 0}, "on_each_pair's_order": {"agree": 0, "disagree": 0, "too_close_to_tell": 1}, "mean_difference": 0.12, "mean_absolute_difference_as_percent_of_the_mean_size": 47.1, "mean_absolute_difference_in_changes_between_members_as_percent_of_their_mean_size": 0.0}, "rev-vdW-DF2 against r²SCAN+rVV10": {"on_each_member's_sign": {"agree": 2, "disagree": 0}, "on_each_pair's_order": {"agree": 0, "disagree": 0, "too_close_to_tell": 1}, "mean_difference": 0.08, "mean_absolute_difference_as_percent_of_the_mean_size": 31.4, "mean_absolute_difference_in_changes_between_members_as_percent_of_their_mean_size": 0.0}, "CCSD(T) on a cluster against r²SCAN+rVV10": {"on_each_member's_sign": {"agree": 2, "disagree": 0}, "on_each_pair's_order": {"agree": 0, "disagree": 0, "too_close_to_tell": 1}, "mean_difference": 0.105, "mean_absolute_difference_as_percent_of_the_mean_size": 41.2, "mean_absolute_difference_in_changes_between_members_as_percent_of_their_mean_size": 100.0}, "RPBE against r²SCAN+rVV10": {"on_each_member's_sign": {"agree": 0, "disagree": 2}, "on_each_pair's_order": {"agree": 0, "disagree": 0, "too_close_to_tell": 1}, "mean_difference": 0.375, "mean_absolute_difference_as_percent_of_the_mean_size": 147.1, "mean_absolute_difference_in_changes_between_members_as_percent_of_their_mean_size": 100.0}, "ωB97M-V on a cluster against r²SCAN+rVV10": {"on_each_member's_sign": {"agree": 2, "disagree": 0}, "on_each_pair's_order": {"agree": 0, "disagree": 0, "too_close_to_tell": 1}, "mean_difference": 0.11, "mean_absolute_difference_as_percent_of_the_mean_size": 43.1, "mean_absolute_difference_in_changes_between_members_as_percent_of_their_mean_size": 133.3}}}, {"quantity": "the reaction energy, in eV", "methods_and_checks": ["Plane-wave PAW DFT on slabs in VASP 6.6.1, with no zero-point terms. A learned potential proposed the structures, r²SCAN+rVV10 converged them, and any other method is a single point on those. Where 17 saddles from the same search were set against experiments, mostly for small molecules on silicon and metals, r²SCAN+rVV10's energy from the gas was off by 0.38 eV on average (70% of their mean size), and too low in 16. Against seven measured activation energies of eliminations from silanes, halodisilanes and germanes in the gas, r²SCAN+rVV10 with zero-point terms was off by 0.18 eV on average (8%), and missed our mark on the changes between like reactions (0.28 eV off, or about 100% of their mean size). On those molecules ωB97M-V (7%) and CCSD(T) (5%) met our marks. The highest step of one atom's removal didn't predict the measured activation energies of eight whole etches of Si and SiO₂, and missed our mark. Three of those, all by halogens or their atoms, had a stage for which no path to a stable product was found, and the other five were off by 0.8 eV on average (about 80%). These checks, and any counts of repeated searches, are from calculations in our DFT code, another code. The quickest 26 of 28 steps that were searched afresh in both codes had the same sort of outcome, though in one a search found only a part of the path. Their r²SCAN+rVV10 barriers and other energies differed by a mean 0.018 eV (under 2%), and by at most 0.05 eV but for two reaction energies (0.13 and 0.28 eV), whose searches probably found different products. The other 2 weren't compared. RPBE has no dispersion term, so can put a state that dispersion binds, as it does a large adsorbed molecule, far too high. The methods' agreement is therefore also counted without it. A value “on a cluster” is a hybrid's on the slab, corrected to the named method on a cluster that is cut from it, and so isn't independent of that hybrid's."], "members": [{"member": "0, (*O)₂SiF₂, bond to *O (a back bond)", "note": "Its own record lists a doubt.", "r²SCAN+rVV10": 0.13, "CCSD(T) on a cluster": 0.3, "HSE06-D3(BJ)": 0.4, "rev-vdW-DF2": 0.29, "RPBE": 0.93, "ωB97M-V on a cluster": 0.39}, {"member": "1, (*O)SiF₃, bond to *O (a back bond)", "note": "Its own record lists a doubt.", "r²SCAN+rVV10": -0.11, "CCSD(T) on a cluster": -0.13, "HSE06-D3(BJ)": -0.07, "rev-vdW-DF2": -0.21, "RPBE": -0.55, "ωB97M-V on a cluster": -0.01}], "agreement": {"margin": 0.03, "all methods but CCSD(T) on a cluster and RPBE and ωB97M-V on a cluster": {"on_each_member's_sign": {"agree": 2, "disagree": 0}, "on_each_pair's_order": {"agree": 1, "disagree": 0}}, "all methods": {"on_each_member's_sign": {"agree": 1, "disagree": 0, "too_close_to_tell": 1}, "on_each_pair's_order": {"agree": 1, "disagree": 0}}, "HSE06-D3(BJ) against r²SCAN+rVV10": {"on_each_member's_sign": {"agree": 2, "disagree": 0}, "on_each_pair's_order": {"agree": 1, "disagree": 0}, "mean_difference": 0.155, "mean_absolute_difference_as_percent_of_the_mean_size": 129.2, "mean_absolute_difference_in_changes_between_members_as_percent_of_their_mean_size": 95.8}, "rev-vdW-DF2 against r²SCAN+rVV10": {"on_each_member's_sign": {"agree": 2, "disagree": 0}, "on_each_pair's_order": {"agree": 1, "disagree": 0}, "mean_difference": 0.03, "mean_absolute_difference_as_percent_of_the_mean_size": 108.3, "mean_absolute_difference_in_changes_between_members_as_percent_of_their_mean_size": 108.3}, "CCSD(T) on a cluster against r²SCAN+rVV10": {"on_each_member's_sign": {"agree": 2, "disagree": 0}, "on_each_pair's_order": {"agree": 1, "disagree": 0}, "mean_difference": 0.075, "mean_absolute_difference_as_percent_of_the_mean_size": 79.2, "mean_absolute_difference_in_changes_between_members_as_percent_of_their_mean_size": 79.2}, "RPBE against r²SCAN+rVV10": {"on_each_member's_sign": {"agree": 2, "disagree": 0}, "on_each_pair's_order": {"agree": 1, "disagree": 0}, "mean_difference": 0.18, "mean_absolute_difference_as_percent_of_the_mean_size": 516.7, "mean_absolute_difference_in_changes_between_members_as_percent_of_their_mean_size": 516.7}, "ωB97M-V on a cluster against r²SCAN+rVV10": {"on_each_member's_sign": {"agree": 1, "disagree": 0, "too_close_to_tell": 1}, "on_each_pair's_order": {"agree": 1, "disagree": 0}, "mean_difference": 0.18, "mean_absolute_difference_as_percent_of_the_mean_size": 150.0, "mean_absolute_difference_in_changes_between_members_as_percent_of_their_mean_size": 66.7}}}]}